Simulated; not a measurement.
{"formula": "Sc4P2SeS", "space_group": "I-4m2", "property": "orbital make-up of the electronic states", "method": {"name": "r²SCAN, with Löwdin's projections of the states", "program": "our DFT code", "known_error": "In our tests on 61 crystals, our DFT code and VASP agreed within 0.05 eV on a centre and 1 point on a share nine times in ten, but another choice of orbitals often changes a share by 10 to 60% of itself, and typically moves a centre by 0.1 eV, or by 0.3 for an early metal's d and 0.7 for a metal's p."}, "notes": ["Our DFT code projects the states on free atoms' orbitals, made orthogonal by Löwdin's method, and our own script averages over energy, so counts and shares are approximate.", "A shell's centre is the mean energy of the middle 80% of its filled states, over all its element's atoms, and its marks are the means around their 10% and 90% points. Its count includes its share of the bonds, so a formally empty shell has one too.", "Energies are from the Fermi level, and states are counted down to −17 eV. A shell may have gaps between its marks, so its centre is a mean and needn't be a level. Weight in a distant band can pull a mark far out, and the centre too.", "Densities of states are of both spins, and are converged to about 5%, except beside narrow peaks and in dips. Those at the Fermi level are averaged over about 0.1 eV, so beside a steep edge they take in its tail.", "The rest of the states lies in shells that aren't named, such as most elements' outer s, or in no orbital, as between the atoms. Most metals' empty p shells aren't projected on, so their neighbours' counts and shares take in part of that weight.", "The d shell of Sc is wide enough to take in part of the neighbours' states, so its weight in the filled states and at the Fermi level can be too high.", "These states are calculated without spin–orbit coupling, which would split Se 4p."], "structure": {"cell": {"a": 5.318, "c": 10.705}, "sites": [["Sc", "4e", 0, 0, 0.2395], ["Sc", "4f", 0, 0.5, 0.0069], ["P", "2a", 0, 0, 0], ["P", "2c", 0, 0.5, 0.25], ["Se", "2b", 0, 0, 0.5], ["S", "2d", 0, 0.5, 0.75]], "relaxed_in": "r²SCAN", "starting_structure": "a calculated one from the Alexandria database"}, "values": {"filled_shells": {"Sc 3d": {"electrons_per_atom": 1.9, "centre_eV": -3.48, "lower_mark_eV": null, "upper_mark_eV": -0.4}, "P 3p": {"electrons_per_atom": 4.1, "centre_eV": -3.51, "lower_mark_eV": -5.4, "upper_mark_eV": -2.5}, "Se 4p": {"electrons_per_atom": 4.7, "centre_eV": -5.09, "lower_mark_eV": -6.2, "upper_mark_eV": -3.4}, "S 3p": {"electrons_per_atom": 4.8, "centre_eV": -5.12, "lower_mark_eV": -6.2, "upper_mark_eV": -3.6}}, "states_at_the_fermi_level_per_eV_per_atom": 0.37, "mean_states_per_eV_per_atom_in_ranges_from_the_fermi_level": {"−1.5 to 0 eV": 0.17, "−0.3 to 0 eV": 0.33, "0 to 0.3 eV": 0.41, "0 to 1.5 eV": 0.76}, "shares_at_the_fermi_level_percent": {"Sc 3d": 85, "P 3p": 4, "Se 4p": 2, "S 3p": 2, "the rest": 7}, "states_at_the_fermi_level_per_eV_per_atom_of_its_element": {"Sc 3d": 0.63, "P 3p": 0.066, "Se 4p": 0.059, "S 3p": 0.053}}, "ground_state": {"method": "r²SCAN", "program": "our DFT code", "energy_above_hull_meV_per_atom": 21, "magnetic_order": "none"}, "notes_on_the_results": {"notes": ["Part of Sc 3d lies far down, among the s bands, which pull its lower mark down to −8.6 eV, so that isn't given as a value.", "Within 1.5 eV of the Fermi level the density of states, per eV and atom and averaged over about 0.1 eV, is highest (1.28) at the upper end of that range. Within 1.5 eV of the Fermi level it is lowest (0.015) at the lower end of that range."]}, "run_times": {"this_property": ["Our DFT code, r²SCAN single point with density of states (8 atoms, 8×8×8 k-mesh, 14×14×14 k-mesh for the density of states): 23 s on 16 vCPUs (AMD EPYC)."]}}